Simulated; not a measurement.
{"formula": "Cs2NaFeF6", "space_group": "Fm-3m", "property": "band gap and magnetic moments under pressure", "method": {"name": "r²SCAN+U (U = 2.5 eV on Fe), from cells of slightly less and more volume with the shape and atoms relaxed, at 0 K", "program": "dft", "known_error": "In our tests of r²SCAN on nine mostly stiff crystals without moments, the gap's dE/d ln V was on average 1.0 eV from the measured one and its dE/dP 7 meV per GPa, though a soft crystal's error per GPa can be many times that, and those tests say nothing of a magnet's slopes."}, "notes": ["The remaining notes are on the crystal's structure and ground state.", "The measured crystal that matches it was made under high pressure, and may be only metastable at normal pressure.", "In our tests on five chlorides and bromides, the gap in r²SCAN with a U was up to 1.5 eV too narrow. We have tested no fluoride, whose gap may be several eV too narrow.", "r²SCAN+U can choose the wrong magnetic order, or give one to a crystal that really has none."], "caution": "Some of these results are doubtful; see the notes after them.", "values": {"gap_slope_with_pressure_meV_per_GPa": -4.8, "gap_slope_with_log_volume_eV": 0.2, "least_direct_gap_slope_with_log_volume_eV": 0.2, "log_moment_slope_with_log_volume": 0.0, "hydrostatic_bulk_modulus_GPa": 42.5}, "structure": {"cell": {"a": 8.721}, "sites": [["Cs", "8c", 0.25, 0.25, 0.25], ["Na", "4a", 0, 0, 0], ["Fe", "4b", 0.5, 0.5, 0.5], ["F", "24e", 0.275, 0, 0]], "relaxed_in": "r²SCAN+U (U = 2.5 eV on Fe)", "starting_structure": "a measured one from the Crystallography Open Database"}, "ground_state": {"method": "r²SCAN+U", "program": "dft", "energy_above_hull_meV_per_atom": 0, "band_gap_eV": 3.98, "magnetic_order": "antiferromagnetic"}, "notes_on_the_results": {"notes": ["With 2% less and more volume (steps of 0.02 in ln V), and the shape and atoms relaxed, in the same magnetic order, the pressure changes by +0.90 and −0.79 GPa, which is a bulk modulus of 42.5 GPa.", "The r²SCAN+U gap changes by −4 meV when squeezed and by +4 meV when stretched, so dE/d ln V is 0.20 eV and dE/dP is −4.8 meV per GPa.", "The gap stays direct, so the least direct gap has nearly the same slope.", "The integral of the spin density's size, which is 0.51 μB per atom, changes by 0.00% when squeezed and by 0.00% when stretched, so d ln m/d ln V is 0.00.", "A slope of under 1 eV in the volume is within the method's error, so even its sign is unsure."]}, "run_times": {"this_property": ["r²SCAN+U relaxation in a fixed cell, 5 runs (20 atoms, 108 k-points, spin-polarised): from 11 s (1 step) to 17 s (3 steps) on 16 vCPUs (AMD EPYC), summing to 69 s.", "r²SCAN+U single point with band energies, 3 runs (20 atoms, 108 k-points, bands at 16 k-points, spin-polarised): 10 to 11 s each on 16 vCPUs (AMD EPYC), summing to 31 s.", "Together these used 27 vCPU-minutes."]}}